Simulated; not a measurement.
{"formula": "TlAuCl5", "space_group": "P-1", "property": "electric field gradients and quadrupole couplings", "method": {"name": "r²SCAN+rVV10", "program": "dft", "known_error": "These runs use's own PAW data, which differ from the ground state's."}, "notes": ["The gradients are for atoms at rest. Vzz is the tensor's principal value of largest size. A coupling is the size of eQVzz/h, for the isotope's tabulated quadrupole moment Q (Stone, IAEA, INDC(NDS)-0833, 2021). A site's number counts its element's sites in the structure's order.", "Spin–orbit coupling is left out, which can move the gradients at and beside Tl and Au. In our tests it moved some heavy elements' by next to nothing, and Bi's in Bi₂Se₃ by over half.", "We haven't compared a gradient at Tl1 and Tl2 with measurement, so the known error doesn't cover it.", "The remaining notes are on the crystal's structure and ground state.", "In our tests on compounds of Rh, Ir, Pd, Pt or Au with oxygen or a halogen, the gap in r²SCAN+rVV10 was typically 30 to 50% narrower than HSE06's, which may itself be too wide."], "caution": "Some of these results are doubtful; see the notes after them.", "values": {"sites": {"Tl1": {"Vzz_1e21_V_per_m2": -59.6, "asymmetry": 0.3}, "Tl2": {"Vzz_1e21_V_per_m2": -9.27, "asymmetry": 0.97}, "Au": {"Vzz_1e21_V_per_m2": 5.13, "asymmetry": 0.3, "Vzz_axis": "along b (towards a neighbouring Cl)", "isotope": "197Au", "quadrupole_coupling_size_MHz": 67.9, "highest_NQR_line_MHz": 34.4}, "Cl1": {"Vzz_1e21_V_per_m2": 26.7, "asymmetry": 0.44, "isotope": "35Cl", "quadrupole_coupling_size_MHz": 52.8, "highest_NQR_line_MHz": 27.2}, "Cl2": {"Vzz_1e21_V_per_m2": 25.4, "asymmetry": 0.45, "isotope": "35Cl", "quadrupole_coupling_size_MHz": 50.1, "highest_NQR_line_MHz": 25.9}, "Cl3": {"Vzz_1e21_V_per_m2": 28.4, "asymmetry": 0.11, "isotope": "35Cl", "quadrupole_coupling_size_MHz": 56.1, "highest_NQR_line_MHz": 28.1}, "Cl4": {"Vzz_1e21_V_per_m2": 29.3, "asymmetry": 0.05, "isotope": "35Cl", "quadrupole_coupling_size_MHz": 57.8, "highest_NQR_line_MHz": 28.9}, "Cl5": {"Vzz_1e21_V_per_m2": 31.0, "asymmetry": 0.1, "isotope": "35Cl", "quadrupole_coupling_size_MHz": 61.2, "highest_NQR_line_MHz": 30.7}}}, "structure": {"cell": {"a": 7.681, "b": 7.819, "c": 7.764, "alpha": 119.01, "beta": 95.03, "gamma": 98.51}, "sites": [["Tl", "1a", 0, 0, 0], ["Tl", "1f", 0.5, 0, 0.5], ["Au", "2i", 0.157, 0.4101, 0.7518], ["Cl", "2i", 0.1609, 0.6962, 0.7352], ["Cl", "2i", 0.1655, 0.1128, 0.7429], ["Cl", "2i", 0.1456, 0.631, 0.2379], ["Cl", "2i", 0.2664, 0.1502, 0.2424], ["Cl", "2i", 0.4577, 0.4568, 0.7457]], "relaxed_in": "r²SCAN+rVV10", "starting_structure": "a calculated one from the Alexandria database"}, "ground_state": {"method": "r²SCAN+rVV10", "program": "dft", "energy_above_hull_meV_per_atom": 41, "magnetic_order": "none"}, "notes_on_the_results": {"notes": ["By Löwdin's projections in the DFT code, Au's d orbitals hold 9.23 electrons, and dxy + dx²−y² − (dxz + dyz)/2 − dz² is +0.29, with z along the axis of Vzz. These counts move charge from anions to cations, so they compare only between sites with like neighbours, and to about 0.03 electron. A positive imbalance makes Vzz more positive, but uneven p orbitals, which aren't counted, often outweigh it.", "The gradient at Au is less sure than the known error says. Those of linear gold(I) were 11 to 38% too small, and those of square-planar gold(III) up to 1.9 mm/s off, most of all where the measured one is near zero.", "Where the asymmetry is near 1, Vzz's sign and axis say little.", "The remaining notes are on the crystal's structure and ground state.", "The crystal's relaxation moved far from the starting structure."]}, "run_times": {"this_property": ["r²SCAN+rVV10 single point with electric field gradients (14 atoms, 120 k-points): 81 s on 4 vCPUs (Intel Xeon).", "r²SCAN+rVV10 single point (14 atoms, 120 k-points): 24 s on 16 vCPUs (Intel Xeon).", "Together these used 12 vCPU-minutes."]}}